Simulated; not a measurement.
{"formula": "BiCuPtS3", "space_group": "P2_12_12_1", "property": "point defect", "of": {"defect": "S vacancy", "site": ["S", "4a", 0.2392, 0.1266, 0.9109]}, "method": {"name": "HSE06 supercell at one k-point, with the atoms held where r²SCAN left them after a search in PBEsol, and corrected for its size", "program": "VASP 6.6.1, with our DFT code for the band gap and the permittivities, and pydefect 0.10.1 for the correction", "known_error": "Seven anion vacancies' levels were 0.5 eV from measured ones on average."}, "notes": ["Only the nearest neighbours are listed, so longer bonds may be left out.", "The remaining notes are on the crystal's structure and ground state.", "The ground state's band edges weren't searched for again with spin–orbit coupling, so its gap with that may be too wide. The ground state's two gaps alone don't show whether spin–orbit coupling has inverted the bands.", "r²SCAN puts Cu's and Ag's filled d levels too high, so such a compound's gap is typically 0.6 to 1.1 eV too narrow, and can close.", "With spin–orbit coupling a gap in r²SCAN is usually too narrow, unless the bands are inverted, so it needn't be nearer the real one than the gap without."], "caution": "Some of these results are doubtful; see the notes after them.", "values": {"host_band_gap_eV": 1.28, "stable_charges": null, "transition_levels": [{"charges": "+2/0", "above_valence_band_eV": null, "below_conduction_band_eV": null}, {"charges": "0/-1", "above_valence_band_eV": null, "below_conduction_band_eV": null}, {"charges": "-1/-2", "above_valence_band_eV": null, "below_conduction_band_eV": null}]}, "structure": {"cell": {"a": 4.951, "b": 7.755, "c": 12.642}, "sites": [["Bi", "4a", 0.0901, 0.1191, 0.1307], ["Cu", "4a", 0.0226, 0.119, 0.4389], ["Pt", "4a", 0.0049, 0.6324, 0.7496], ["S", "4a", 0.2342, 0.6357, 0.9127], ["S", "4a", 0.2392, 0.1266, 0.9109], ["S", "4a", 0.2379, 0.3809, 0.704]], "relaxed_in": "r²SCAN", "starting_structure": "a calculated one from the Materials Project"}, "ground_state": {"method": "r²SCAN", "program": "our DFT code", "energy_above_hull_meV_per_atom": 0, "magnetic_order": "none"}, "notes_on_the_results": {"notes": ["Charges from +2 to −2 were calculated, in a supercell of 96 atoms whose images lie 12.6 Å apart. There, at one mean-value k-point, away from Γ, VASP relaxed 17 defect structures with PBEsol, and then, with r²SCAN, the best at each charge that the defect held. A relaxation stops, often at its first step in the second functional, once it is predicted to gain under 4 meV more in the first or 8 meV in the second, and that gain is counted. One that runs out of steps may have up to 50 meV left. The size correction (after Kumagai and Oba) uses a static permittivity of 26 to 30 by axis. Of three sites it is on the one that is lowest at a charge of +2, by 0.15 and 0.25 eV in PBEsol. Its other charges were started only there, and on another site its levels may differ.", "VASP then ran HSE06 on five of the defect's structures and on the perfect cell, with the atoms held. Those are the states that were stable in r²SCAN or might become so, and the hybrid hasn't tested any other charge. The valence-band top is the perfect cell's highest level, moved by r²SCAN's step from its k-point to the true top, and the gap of 1.3 eV is HSE06's by our DFT code. These values leave out spin–orbit coupling, which narrows the ground state's gap by 0.21 eV.", "A carrier is widely spread in the hybrid. In so small a cell its exchange with itself and the size correction then make its level too deep, so that isn't settled.", "As the Fermi level rises through the gap, the defect's charge seems to go from +2 to 0, then −1, then −2. (+2/0) isn't settled, and came out 0.18 eV above the valence-band top and 1.09 eV below the conduction-band bottom. It takes more than one electron at once (negative U), and there the charge +1 lies 0.13 eV higher. (0/−1) isn't settled, and came out 1.13 eV above the valence-band top and 0.14 eV below the conduction-band bottom. (−1/−2) isn't settled, and came out 1.16 eV above the valence-band top and 0.12 eV below the conduction-band bottom.", "Counting from the valence-band top, the study from r²SCAN's energies, in the same gap, has (0/−1) at 1.13 eV; (−1/−2) at 1.18 eV.", "At a charge of +2, its nearest Cu (at first 2.27 Å away) moves about 0.7 Å outwards, its nearest Pt (at first 2.36 Å away) moves about 0.15 Å outwards, and its nearest Bi (at first 2.68 Å away) moves about 0.3 Å outwards. At a charge of 0, its nearest Cu (at first 2.27 Å away) moves about 0.65 Å outwards, its nearest Pt (at first 2.36 Å away) moves by under 0.05 Å on average, and its nearest Bi (at first 2.68 Å away) moves about 0.85 Å inwards. At a charge of −1, with one unpaired electron and 50% of the atoms' spin on two Bi, one Pt and one S, one Bi atom nearby moves 1.2 Å towards the site, and then has 3 S at 2.66 to 3.15 Å and 1 Pt at 2.89 Å. At a charge of −2, one Bi atom nearby moves 1.5 Å towards the site, and then has 3 S at 2.71 to 3.28 Å, 1 Pt at 2.77 Å and 1 Bi at 3.29 Å.", "At a charge of +2 and −1 a carrier has a wide orbital, which in so small a cell gains up to 0.07 eV too much by exchange with itself, so it may be bound that much less.", "That near the valence-band top, and at so high a charge, (+2/0) may not lie in the gap at all, given the error of the correction for the cell's size. That near the conduction-band bottom, and at so high a charge, (−1/−2) may not lie in the gap at all, given the error of the correction for the cell's size.", "The study in r²SCAN has these doubts, which the hybrid hasn't tested. A separate search, for the crystal's doping limits, found this defect lower, with a formation energy at the valence-band top of 3.51 eV at a charge of −2, though perhaps on another site. So a stable charge or a level may be missing or wrong here."]}, "run_times": {"this_property": ["Our DFT code, r²SCAN single point (24 atoms, 24 k-points): 28 s on 4 vCPUs (AMD EPYC).", "Our DFT code, HSE06 single point with band energies (24 atoms, 54 k-points, bands at 7 k-points): 7.6 min on 32 vCPUs (AMD EPYC).", "Our DFT code, r²SCAN single point with band energies (24 atoms, 48 k-points, bands at 4 k-points): 53 s on 4 vCPUs (AMD EPYC).", "Our DFT code, r²SCAN DFPT Γ-point phonons, permittivity and Born charges with their ground state (24 atoms, 96 k-points, 288-point k-mesh for the density and further k-points of its own for the field's response): 14 min on 16 vCPUs (AMD EPYC).", "pydefect, finite-size charge corrections, 21 runs: 2 to 4 s each on 4 vCPUs, summing to 56 s.", "Its runs, timed or not, include those on the perfect crystal, and the semilocal search for the defect's structures."]}}